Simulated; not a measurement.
{"formula": "RbGe3P3", "space_group": "Pmc2_1", "property": "band gap", "method": {"name": "HSE06, without phonons or spin–orbit coupling, but for the values that name the coupling", "program": "dft", "known_error": "In our tests on 150 semiconductors to which it gave 1 to 4 eV, HSE06 missed the measured gap by 0.3 eV on average, and was up to about 1 eV too narrow in ionic ones."}, "notes": ["HSE06's band edges were sought on its k-mesh, at points where the ground state's bands lie at or near their edges, and where its own levels pointed to a narrower gap. So a place that symmetry doesn't fix is usually taken from those bands, and is only rough.", "Coordinates of k are in the reciprocal axes of the conventional cell."], "caution": "The crystal's structure or ground state is in some doubt; see the notes after the results.", "values": {"band_gap_eV": 1.77, "gap_type": "indirect", "valence_top_at": "near k = (0, 0, 0.39)", "conduction_bottom_at": "zone-boundary point k = (0.5, 0, 0)", "least_direct_gap_eV": 2.13, "least_direct_gap_at": "near k = (0, 0, 0.39)", "band_gap_with_spin_orbit_eV": 1.77}, "structure": {"cell": {"a": 3.645, "b": 9.448, "c": 10.703}, "sites": [["Rb", "2a", 0, 0.112, 0], ["Ge", "2a", 0, 0.2477, 0.3007], ["Ge", "2a", 0, 0.5061, 0.3624], ["Ge", "2b", 0.5, 0.3474, 0.5911], ["P", "2a", 0, 0.3017, 0.7217], ["P", "2b", 0.5, 0.1804, 0.4331], ["P", "2b", 0.5, 0.4311, 0.9942]], "relaxed_in": "r²SCAN+rVV10", "starting_structure": "a calculated one, made by putting other elements into a structure from the Materials Project or the Crystallography Open Database and relaxing it with the learned potential PET-OMat"}, "ground_state": {"method": "r²SCAN+rVV10", "program": "dft", "energy_above_hull_meV_per_atom": 16, "band_gap_eV": 1.31, "magnetic_order": "none"}, "notes_on_the_results": {"notes": ["Spin–orbit coupling doesn't change the gap in r²SCAN on this structure, and so is taken not to change HSE06's.", "The remaining notes are on the crystal's structure and ground state.", "The crystal lies 16 meV per atom above another structure of this formula, one built by analogy with a form of RbGe₃As₃, in space group Pnma."]}, "run_times": {"this_property": ["HSE06 single point with band energies (14 atoms, 48 k-points, bands at 1 k-point): 31 s on 32 vCPUs (Intel Xeon).", "r²SCAN single point, 2 runs (14 atoms): 32 s (32 k-points) and 44 s (108 k-points) on 4 vCPUs (Intel Xeon).", "r²SCAN single point with band energies (14 atoms, 32 k-points, bands at 68 k-points): 27 s on 16 vCPUs (Intel Xeon).", "r²SCAN single point with band energies, 2 runs (14 atoms, 32 k-points): 20 s (bands at 7 k-points) and 53 s (bands at 16 k-points) on 4 vCPUs (Intel Xeon).", "r²SCAN+SOC single point with band energies (14 atoms, 32 k-points, with a search for the band edges over many further k-points): 2.1 min on 16 vCPUs (Intel Xeon).", "Together these used 67 vCPU-minutes.", "Of these, the runs added for a study of the band edges with spin–orbit coupling (methods run: r²SCAN, r²SCAN+SOC) used 50 vCPU-minutes.", "A calculation may also rest on runs that weren't added for it."]}}